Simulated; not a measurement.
{"formula": "Tl4PaNp3O12", "space_group": "R-3", "property": "magnetic ground state among collinear orders", "method": {"name": "r²SCAN+U (U = 1 eV on Np)", "program": "dft", "known_error": "Our tests don't give its error for the magnetic order of a compound of Np or Pu, and it can choose the wrong order, or give one to a crystal that really has none."}, "notes": ["The moments are spins alone, and a site's is that within a sphere whose radius is about 0.4 of its atom's shortest bond.", "A label such as O1 counts that element's sites, in the structure's order.", "The values with spin–orbit coupling rest on a further run, with no atom moved and the spins started along c. All the others leave it out. A small change in an actinide's spin doesn't show that the coupling matters little.", "The crystal's structure is within 0.1 Å of space group Im-3.", "Few compounds of Pa have been made, so a missing competing phase is likelier than usual.", "The moments on neptunium are the spins alone, without the orbital moment, which opposes the spin and is usually as large or larger. The real moments on neptunium, and their order, may be quite different, or they may vanish.", "With spin–orbit coupling a gap in r²SCAN+U is usually too narrow, so it needn't be nearer the real one than the gap without."], "caution": "Some of these results are doubtful; see the notes after them.", "values": {"magnetic_order": "ferromagnetic", "kind_of_order_is_decided_in_this_method": true, "net_moment_μB_per_formula_unit": 6.0, "magnetisation_T": 0.21, "site_moments_μB": {"Np": 1.76, "O1": -0.08}, "with_spin_orbit": {"sizes_of_spin_moments_μB": {"Np": 1.63}, "net_spin_moment_μB_per_formula_unit": 5.63}, "without_it_on_the_same_k_points": {"sizes_of_spin_moments_μB": {"Np": 1.76}, "net_spin_moment_μB_per_formula_unit": 6.0}, "list_of_orders": [{"order": "parallel spins", "energy_meV_per_magnetic_atom": 0}, {"order": "spins opposed in 1/6 of the Np–Np pairs at 4.35 Å, 1/3 at 6.15 Å and 1/3 at 6.16 Å", "energy_meV_per_magnetic_atom": 1.0}, {"order": "spins opposed in 1/3 of the Np–Np pairs at 4.35 Å, 1/3 at 6.15 Å and 2/3 at 6.16 Å", "energy_meV_per_magnetic_atom": 2.0}, {"order": "spins opposed in 1/3 of the Np–Np pairs at 4.35 Å, 2/3 at 6.15 Å and 2/3 at 6.16 Å", "energy_meV_per_magnetic_atom": 2.7}, {"order": "spins opposed in all of the Np–Np pairs at 4.35 Å, none at 6.15 Å and none at 6.16 Å", "energy_meV_per_magnetic_atom": 7.4}]}, "structure": {"cell": {"a": 12.294, "c": 7.557}, "sites": [["Tl", "3a", 0, 0, 0], ["Tl", "9e", 0.5, 0, 0], ["Pa", "3b", 0, 0, 0.5], ["Np", "9d", 0.5, 0, 0.5], ["O", "18f", 0.0133, 0.257, 0.9878], ["O", "18f", 0.0822, 0.9145, 0.6663]], "relaxed_in": "r²SCAN+U (U = 1 eV on Np)", "starting_structure": "a calculated one from the Alexandria database"}, "ground_state": {"method": "r²SCAN+U", "program": "dft", "energy_above_hull_meV_per_atom": 31}, "notes_on_the_results": {"notes": ["By their coarse meshes of k-points, the list's energies can be several meV off.", "The crystal's relaxation began in space group Im-3m with 20 atoms in the primitive cell, and didn't keep that symmetry.", "The pairs that O bridges at over 140° are Np–O–Np at 4.35 Å (180°).", "This is the lowest state found from eight collinear starts. The list's distances and energies, per Np, are from rougher runs with fewer k-points, on the structure relaxed from parallel spins. With the two compared states relaxed and with the full k-points, the best other state of short period (spins opposed in 1/3 of the pairs at 4.35 Å, 1/3 at 6.15 Å and 2/3 at 6.16 Å) lies 2.0 meV per Np higher. An order that turns over less often, as with two layers up and two down, or unevenly, as with one spin in four, lies closer to parallel spins, at +1.0 meV per Np with the full k-points, but isn't counted as the best other state. The list leaves out further states, from +4.6 up.", "The electrons with a U may settle in several states, and this is the lowest that a search found in this cell. The orbitals with a U have less symmetry than the starting structure, and the atoms were free to follow. An order of f orbitals can distort a crystal far more here than it really does."]}}